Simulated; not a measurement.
{"formula": "V5Si3", "space_group": "I4/mcm", "property": "relaxed structure and ground state", "method": {"name": "vdW-DF-cx", "program": "VASP 6.6.1", "in_general": "The crystal is relaxed with density functional theory in VASP, a plane-wave PAW code, using vdW-DF-cx, a nonlocal van der Waals functional, with spin. DFT starts from a learned potential's guess (PET-MAD or PET-OMat) where that lies near the starting structure, and from the starting structure too where the guess goes far. A few collinear magnetic orders are tried wherever a moment survives, and the relaxation keeps the starting symmetry unless such an order lowers it. All this is at 0 K, for perfectly ordered crystals, without zero-point energy, spin–orbit coupling or a Hubbard U. VASP gives the energies, forces and stresses, and our own optimiser moves the atoms and the cell, with the stress corrected for the finite cutoff."}, "structure": {"cell": {"a": 9.335, "c": 4.689}, "sites": [["V", "4b", 0, 0.5, 0.25], ["V", "16k", 0.0747, 0.2252, 0], ["Si", "4a", 0, 0, 0.25], ["Si", "8h", 0.166, 0.666, 0]], "relaxed_in": "vdW-DF-cx", "starting_structure": "a measured one from the Crystallography Open Database", "before_relaxation": {"space_group": "I4/mcm", "cell": {"a": 9.429, "c": 4.756}, "sites": [["V", "4b", 0, 0.5, 0.25], ["V", "16k", 0.074, 0.223, 0], ["Si", "4a", 0, 0, 0.25], ["Si", "8h", 0.17, 0.67, 0]]}}, "values": {"volume_Å3_per_atom": 12.77, "density_g_per_cm3": 5.51, "formation_energy_eV_per_atom": -0.608, "band_gap_eV": 0.0, "magnetic_order": "none"}, "measured": ["Measured at an unlisted temperature: a = 9.429 Å and c = 4.756 Å (Acta Chemica Scandinavica 9, 1107, 1955; COD 1539602). The relaxed volume is 3.4% smaller. In the measured cell, the relaxed fractional coordinates put every atom within 0.06 Å of its measured place."], "notes_on_the_results": {"notes": ["Relaxed V₅Si₃: space group I4/mcm, 16 atoms in the primitive cell, 12.77 Å³ per atom, 5.51 g/cm³", "Neighbours: V1 has 10 V (2 at 2.34 and 8 at 2.91 Å) and 4 Si at 2.49 Å. V2 has 6 Si at 2.47 to 2.69 Å and 9 V at 2.64 to 3.13 Å. Si1 has 2 Si at 2.34 Å and 8 V at 2.51 Å. Si2 has 10 V at 2.47 to 2.69 Å.", "Formation energy: −0.608 eV per atom, from bcc V (space group Im-3m) and Si (space group Fd-3m).", "Magnetism: no moments. No lower state came from starting with parallel or opposed spins.", "Band gap (vdW-DF-cx): none, so it is a metal. The density of states at the Fermi level, averaged over about 0.1 eV, is 0.64 per eV per atom."]}, "run_times": {"this_calculation": ["VASP, vdW-DF-cx single point, 16 runs: from 70 s (16 atoms, 160 k-points, light settings) to 8.8 min (32 atoms, 80 k-points, spin-polarised, light settings) on 32 vCPUs, summing to 51 min.", "The learned potential PET-OMat, finite-difference Hessian to precondition DFT's relaxation (16 atoms): 10 s on 4 vCPUs (AMD EPYC).", "VASP, vdW-DF-cx relaxation (16 atoms, 160 k-points, 3 steps): 3.9 min on 32 vCPUs (Intel Xeon).", "VASP, vdW-DF-cx single point with band energies (16 atoms, 320 k-points, bands at 82 k-points): 6.1 min on 32 vCPUs (AMD EPYC).", "Together these used 33 vCPU-hours."]}}